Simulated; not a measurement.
{"formula": "DyRu2P2", "space_group": "I4/mmm", "property": "electric field gradients and quadrupole couplings", "method": {"name": "r²SCAN", "program": "our DFT code", "known_error": "In our tests on 74 crystals, 83 quadrupole couplings of various elements lay typically 10% from the measured ones, and within 25% four times in five, though small ones can be far off."}, "notes": ["The gradients are for atoms at rest. Vzz is the tensor's principal value of largest size. A coupling is the size of eQVzz/h, for the isotope's tabulated quadrupole moment Q (Stone, IAEA, INDC(NDS)-0833, 2021).", "In our tests on five metals of lanthanides with 4f in the core, each relaxed in both codes, our DFT code's and VASP's gradients at atoms other than the lanthanide and Pt differed by up to a quarter, and small ones and their asymmetries by more.", "Any hyperfine field from the 4f moments of Dy is left out.", "The remaining notes are on the crystal's structure and ground state.", "Dy is calculated as trivalent, with its 4f electrons held in the core, so their moment and levels are left out. Its PAW file is pslibrary's, regenerated with an added f projector that was set by agreement with VASP."], "caution": "Some of these results are doubtful; see the notes after them.", "values": {"sites": {"Dy": {"Vzz_1e21_V_per_m2": null}, "Ru": {"Vzz_1e21_V_per_m2": 0.33, "asymmetry": 0.0, "Vzz_axis": "along c", "isotope": "101Ru", "quadrupole_coupling_size_MHz": 3.68, "highest_NQR_line_MHz": 1.1}, "P": {"Vzz_1e21_V_per_m2": 3.94, "asymmetry": 0.0}}}, "structure": {"cell": {"a": 4.029, "c": 9.526}, "sites": [["Dy", "2a", 0, 0, 0], ["Ru", "4d", 0, 0.5, 0.25], ["P", "4e", 0, 0, 0.3746]], "relaxed_in": "r²SCAN", "starting_structure": "a calculated one from the Materials Project"}, "ground_state": {"method": "r²SCAN", "program": "our DFT code", "energy_above_hull_meV_per_atom": 0, "magnetic_order_without_4f_moments": "none"}, "notes_on_the_results": {"notes": ["In 10²¹ V/m², Vzz comes out as −8.66 (asymmetry 0.00) at Dy. That isn't given as a value, since the 4f electrons are frozen as a round shell, which leaves out their own gradient.", "At Ru, a coarser mesh of k-points changes the gradient by 7%.", "By Löwdin's projections, Ru's d orbitals hold 7.54 electrons, and dxy + dx²−y² − (dxz + dyz)/2 − dz² is −0.16, with z along the axis of Vzz. These counts move charge from anions to cations, so they compare only between sites with like neighbours, and to about 0.03 electron. A positive imbalance makes Vzz more positive, but uneven p orbitals, which aren't counted, often outweigh it.", "At P, a coarser mesh of k-points may change the gradient by up to a quarter, or by 0.04 × 10²¹ V/m² where it is small."]}, "run_times": {"this_property": ["Our DFT code, r²SCAN single point with electric field gradients, 2 runs (5 atoms): 13 s (3,087 k-points) and 18 s (4,800 k-points) on 4 vCPUs (AMD EPYC).", "Our DFT code, r²SCAN single point (5 atoms, 1,152 k-points): 9 s on 4 vCPUs (AMD EPYC).", "Together these used 2.7 vCPU-minutes."]}}